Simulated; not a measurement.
{"formula": "MgZn3W4O16", "space_group": "P2", "property": "refractive index and optical absorption", "method": {"name": "r²SCAN by independent particles, moved to HSE06's gap, without excitons, local fields, phonons or spin–orbit coupling", "program": "dft", "known_error": "In our tests on 54 crystals with direct gaps over 1.2 eV, it missed the refractive index measured below the gap by 3% on average, while Abbe numbers were about a quarter too high, and absorption near the edge was often only half the measured."}, "notes": ["If p, d or f levels of W form a band edge, spin–orbit coupling mixes them, which can brighten a weak or forbidden transition, though not one that parity forbids, and can shrink the spread between polarisations.", "The onsets share the error of HSE06's gap. In our tests on 35 oxides of early transition metals to which it gave over 4 eV, HSE06's gap was always wider than the measured one, mostly an edge of absorption, by 1.0 eV on average.", "Coordinates of k are in the reciprocal axes of the conventional cell.", "The remaining notes are on the crystal's structure and ground state.", "In a wide-gap oxide of Ti, V, Nb, Ta, Mo or W, the gap in r²SCAN is typically 0 to 15% below the measured edge of absorption, by our tests."], "values": {"refractive_index_at_long_wavelengths": 2.19, "electronic_permittivity": 4.79, "refractive_index_at_589_nm": 2.25, "refractive_index_at_589_nm_by_polarisation": {"along b": 2.17, "at 9° from c": 2.27, "nearly perpendicular to the bc plane": 2.31}, "birefringence_at_long_wavelengths": 0.127, "birefringence_at_589_nm": 0.141, "abbe_number": 26, "onset_of_direct_absorption_at_1_per_μm_eV": 4.63, "onset_above_band_gap_eV": 0.14, "onset_of_direct_absorption_at_10_per_μm_eV": 4.99, "direct_absorption_at_589_nm_per_μm": 0, "efficiency_of_an_ideal_solar_cell_0.5_μm_thick_by_direct_absorption_percent": 0.0}, "structure": {"cell": {"a": 6.757, "b": 5.714, "c": 6.815, "beta": 92.84}, "sites": [["Mg", "1a", 0, 0.0008, 0], ["Zn", "1d", 0.5, 0.0108, 0.5], ["Zn", "2e", 0.2513, 0.6512, 0.7499], ["W", "1b", 0, 0.1482, 0.5], ["W", "1c", 0.5, 0.1477, 0], ["W", "2e", 0.2488, 0.5138, 0.2502], ["O", "2e", 0.0456, 0.7092, 0.1969], ["O", "2e", 0.0491, 0.2247, 0.2353], ["O", "2e", 0.2012, 0.4382, 0.5156], ["O", "2e", 0.2047, 0.9552, 0.5519], ["O", "2e", 0.2957, 0.9554, 0.9484], ["O", "2e", 0.2981, 0.4375, 0.985], ["O", "2e", 0.4517, 0.2255, 0.2651], ["O", "2e", 0.4536, 0.7066, 0.3018]], "relaxed_in": "r²SCAN", "starting_structure": "a guess, made by putting other elements into another crystal's structure, and relaxing or resizing it with learned potentials"}, "ground_state": {"method": "r²SCAN", "program": "dft", "energy_above_hull_meV_per_atom": 0, "magnetic_order": "none"}, "notes_on_the_results": {"notes": ["Every transition is moved up by 1.10 eV, which makes the least direct gap 4.57 eV, as in HSE06. The band gap in HSE06 is 4.49 eV, and without phonons nothing is absorbed between the two.", "The transition across r²SCAN's least direct gap, at the zone-boundary point k = (0, 0.5, 0), is weak: its Kane energy 2|p|²/m is 0.50 eV, as a mean over polarisations. The first transition at that point whose mean Kane energy is 1 eV or more lies 1.70 eV higher.", "Some polarisation reaches 1 per μm at 4.57 eV, and at 4.77 eV all of them do, a spread of 0.19 eV. The first polarisation lies at 30° from c and the last at 26° from a, 83° apart.", "Up to 12 eV, the mean ε₂, smoothed, has peaks of 8.7 at 5.9 eV and 4.6 at 11.2 eV."]}, "run_times": {"this_property": ["HSE06 single point with band energies (24 atoms, 24 k-points, bands at 7 k-points): 49 s on 16 vCPUs (AMD EPYC).", "r²SCAN single point with independent-particle optics, 2 runs (24 atoms, 75 k-points): 68 s (1 k-point for the optics, 55 empty bands) and 14 min (82 empty bands) on 4 vCPUs (AMD EPYC).", "Together these used 75 vCPU-minutes."]}}